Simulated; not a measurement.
{"formula": "La2Pd2Bi", "space_group": "P4/mbm", "property": "surface energy and work function", "of": {"face": "(1 0 0)", "termination": "La, with Pd at 0.45 Å beneath it as cut"}, "method": {"name": "r²SCAN+rVV10 on a slab", "program": "dft", "known_error": "In our r²SCAN tests, work functions were 0.2 eV too low on average and up to 0.7 (37 faces of 16 crystals), and five elements' mean surface energies within 21% of measurement; compounds' are untested."}, "notes": ["The surface stress is rough: in our test on one face of a metal, it went from 0.8 to 1.9 N/m with the mesh and the thickness.", "The cut breaks 12.5 La–Bi (3.53 Å), 12.5 La–Pd (2.99 Å) and 6.2 Pd–Bi (3.10 Å) bonds per nm², for the two new faces together.", "The slab is bare and stoichiometric. A learned potential (PET-OMat) chose its cut and starting positions, from which r²SCAN+rVV10 relaxed it. A reconstruction may have been missed, and no other thickness was tried.", "The values leave out spin–orbit coupling."], "structure": {"cell": {"a": 7.814, "c": 4.105}, "sites": [["La", "4g", 0.1805, 0.6805, 0], ["Pd", "4h", 0.377, 0.877, 0.5], ["Bi", "2b", 0, 0, 0.5]], "relaxed_in": "r²SCAN+rVV10", "starting_structure": "a calculated one from the Alexandria database", "slab": {"atoms": 20, "thickness_A": 15.6, "surface_cell": {"a": 4.1, "b": 7.81, "gamma": 90.0}}}, "values": {"surface_energy_J_per_m2": 1.26, "work_function_eV": 2.69, "tensile_surface_stress_averaged_over_directions_N_per_m": 0.7, "outer_atoms_move_out_from_slab_middle_A": {"La": -0.28}}, "ground_state": {"method": "r²SCAN+rVV10", "program": "dft", "energy_above_hull_meV_per_atom": 61, "magnetic_order": "none"}, "notes_on_the_results": {"notes": ["Another cut of this face gives 1.18 J/m²."]}, "run_times": {"this_property": ["The learned potential PET-OMat, first guess at the structure, which DFT may not use (10 atoms): 9 s on 4 vCPUs (Intel Xeon).", "The learned potential PET-OMat, screening and relaxations of candidate slabs, 3 runs (at most 112 atoms): from 23 s (1 face) to 2.5 min (11 faces) on 16 vCPUs, summing to 3.9 min.", "r²SCAN+rVV10 relaxation in a fixed cell, 5 runs (cell with vacuum): from 60 s (20 atoms, 45 k-points, 5 steps) to 2.6 min (60 atoms, 20 k-points, 6 steps) on 16 vCPUs (Intel Xeon), summing to 9.1 min.", "r²SCAN+rVV10 single point, 10 runs: from 27 s (10 atoms, 840 k-points) to 2.1 min (60 atoms, 35 k-points, cell with vacuum) on 16 vCPUs, summing to 9.2 min.", "Together these used 5.9 vCPU-hours.", "These runs were for 5 cuts of its faces together."]}}